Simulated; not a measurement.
{"formula": "MgCu2", "space_group": "Fd-3m", "property": "the elastic constants, and the bulk, shear and Young's moduli", "method": {"name": "small strains, starting from the crystal as relaxed in revPBE+D3", "program": "our DFT code", "run_in": "revPBE+D3", "as_run": ["The strained cells have a Gaussian smearing of 0.1 eV, on a k-mesh whose supercell is about 100 Å across.", "Our DFT code strained the relaxed crystal, in revPBE+D3."], "in_general": "The cell is strained slightly along each independent direction, its atoms are relaxed, and the elastic constants are read from the stresses, in the ground state's own method and magnetic order. The moduli are Hill's means for a dense polycrystal at 0 K. They say how a perfect crystal gives at first, and nothing of when it yields or breaks. Our DFT code, VASP or ABINIT gives the forces and stresses, and our own scripts fit the constants to them. Outside our DFT code they also relax the atoms, and they correct VASP's stress for its cutoff."}, "notes": ["Our DFT code strained the relaxed crystal, in revPBE+D3."], "values": {"bulk_modulus_in_GPa": 114, "shear_modulus_in_GPa": 51, "Young's_modulus_in_GPa": 132}, "structure": {"origin_choice": 2, "cell": {"a": 6.847}, "sites": [["Mg", "8a", 0.125, 0.125, 0.125], ["Cu", "16d", 0.5, 0.5, 0.5]], "relaxed_in": "revPBE+D3", "starting_structure": "a measured one from the Crystallography Open Database"}, "notes_on_the_results": {"notes": ["Elastic constants in GPa (atoms relaxed under strains of about 2%): C₁₁ = 165, C₁₂ = 88.2, C₄₄ = 61.0.", "A polycrystal, by Hill's mean: bulk modulus 114 GPa, shear modulus 50.7 GPa, Young's modulus 132 GPa, Poisson's ratio 0.31.", "The strained cells have a Gaussian smearing of 0.1 eV, on a k-mesh whose supercell is about 100 Å across. A Gaussian smearing of 0.1 eV, as here, can hide a softness that comes from flat bands at the Fermi level, and this calculation tests neither that width nor its k-mesh."]}, "run_times": {"this_calculation": ["Our DFT code, revPBE+D3 relaxation in a fixed cell for the elastic constants, 2 runs (6 atoms, 21×21×21 k-mesh): 4.0 min (2 steps) and 4.8 min (3 steps) on 4 vCPUs (Intel Xeon)."]}}